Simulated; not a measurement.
{"material": "Pnma Nb₂C(011) on P-6m2 MoC(10-10)", "family": "joints between two conductors", "design": {"substrate": "MoC", "film": "Nb2C", "fit": 1}, "method": "One abrupt interface between two stoichiometric slabs in vacuum, at 0 K, with the film strained to the substrate. Indices are on the axes of each space group's standard setting. Each crystal was relaxed beforehand in r²SCAN+rVV10 in VASP. The learned potential PET-MAD ranked its faces and endings, and with D3 chose the arrangement, and but for magnetic metals and some other magnets set the film's thinning and inner displacements and each slab's far face, which DFT holds as they are. r²SCAN+rVV10 in our DFT code (PAW, 480 eV, dipole correction) relaxed up to 6 Å on each side of the interface, and the same atoms of each slab alone, for up to three pairs of endings. The values are those of the pair with the highest work of separation less the cost of its two cuts, which is the potential's less what the bare slabs gain in DFT.", "check_against_measurements": {"summary": "The works were compared with published values for 30 pairs. The 6 pairs of solid elements, whose values rest on estimated surface energies, were 0.27 J/m² off (root mean square), but the 24 of a metal on a carbide, nitride or boride, mostly measured as liquid drops and then raised by 28% (the median by which the solid metals' calculated surface energies exceed their liquids' measured surface tensions), were 1.3 J/m² too high on average, and their differences hardly beat predicting none (1.15 against 1.26 J/m²). The work functions of 41 faces, nearly all of elements, were 0.31 eV off, and 0.11 eV too low on average. Works between other compounds, and the distance, are unchecked. About a fifth of the library was added after this comparison: most of its magnets, ordered alloys and semimetals, every crystal of over 24 atoms, and those with Pr, Nd or a noble gas.", "properties": {"work of separation": {"bar": "missed, with an error in a change of 1.18 J/m², against a bar of 0.45 and 1.44 for predicting no change", "least_change_taken_as_resolved": "1.45 J/m²"}, "contact potential": {"bar": "missed, with an error in a change of 0.41 eV, against a bar of 0.30 and 0.82 for predicting no change", "least_change_taken_as_resolved": "0.45 eV"}}}, "warnings": ["Nothing tests how far the two crystals would react in time, or whether this interface could be grown. Other faces, endings or oxygen contents can give very different values."], "substrate": {"formula": "MoC", "space_group": "P-6m2", "lattice_lengths_A": [2.909, 2.909, 2.82], "face": "(10-10)", "cells_in_the_ending": 1, "outer_planes_before_relaxing": "C, Mo at 0.8 Å, C at 2.5 Å", "on_the_relaxed_bare_face": "each element's outermost atom lies at a depth of 0.0 Å for C and 0.6 Å for Mo", "bare_work_function_eV": 5.41}, "film": {"formula": "Nb2C", "space_group": "Pnma", "lattice_lengths_A": [10.951, 3.088, 4.964], "face": "(011)", "cells_in_the_ending": 1, "outer_planes_before_relaxing": "Nb₂, C₂ at 0.6 Å, Nb₄ at 1.3 Å, C₂ at 1.9 Å (the cut goes through a plane of Nb₄, and leaves it partly filled, with Nb₂)", "on_the_relaxed_bare_face": "each element's outermost atom lies at a depth of 0.0 Å for Nb and 0.3 Å for C", "note": "The lattice lengths are the unstrained crystal's, and the bare levels the strained film's.", "bare_work_function_eV": 3.94}, "fit": "1 cell of Nb₂C(011) on 8 of MoC(10-10), with [01-1] along [1-210], in 65.6 Å² and 140 atoms; the film is strained by +3.0% and −0.5% in the plane and −0.8% along its normal", "values": {"work_of_separation_J_per_m2": 3.68, "shortest_distance_across_A": 1.51, "contact_potential_eV": -1.47}, "standard_errors": {}, "definitions": {"work_of_separation_J_per_m2": "The energy to part the interface into two relaxed slabs, with the film still strained.", "shortest_distance_across_A": "The shortest distance between an atom of the substrate and one of the film.", "contact_potential_eV": "The film's work function less the substrate's, on the bare faces that join."}, "search": ["the learned potential PET-MAD, with D3's dispersion, relaxed 32 placings, and has a work of separation of 3.82 J/m² for this one", "MoC ends, before relaxing and in one cell of its face, in C, Mo at 0.8 Å, C at 2.5 Å", "Nb₂C ends, before relaxing and in one cell of its face, in Nb₂, C₂ at 0.6 Å, Nb₄ at 1.3 Å, C₂ at 1.9 Å (the cut goes through a plane of Nb₄, and leaves it partly filled, with Nb₂)"], "other_endings": [], "bonding": "shortest distance across 1.51 Å (C–C, the film's atom first); contacts within 1.17 times their covalent radii and 0.7 Å of both atoms' shortest: C–C 3.0 per nm² at 1.51–1.55 Å, Nb–C 13.7 per nm² at 2.13–2.44 Å, Nb–Mo 4.6 per nm² at 2.42–2.91 Å", "structure": {"cell_A": [[0.0, 5.818, 0.0], [-11.279, 0.0, 0.0], [0.0, 0.0, 38.4]], "symbols": "Mo C Mo C Mo C Mo C Mo C Mo C Mo C Mo C Mo C Mo C Mo C Mo C Mo C Mo C Mo C Mo C Mo C Mo C Mo C Mo C Mo C Mo C Mo C Mo C Mo C Mo C Mo C Mo C Mo C Mo C Mo C Mo C Mo C Mo C Mo C Mo C Mo C Mo C Mo C Mo C Nb Nb C C Nb Nb Nb Nb C C Nb Nb Nb Nb C C Nb Nb Nb Nb C C Nb Nb Nb Nb C C Nb Nb Nb Nb C C Nb Nb Nb Nb C C Nb Nb Nb Nb C C Nb Nb Nb Nb C C Nb Nb Nb Nb C C Nb Nb", "substrate_atoms": 80, "positions_from_the_learned_potential_A": [[-8.46, 2.9, 7.1], [-7.05, 1.45, 7.8], [-8.46, 1.45, 9.53], [-7.05, 0.0, 10.37], [-8.46, 2.91, 12.05], [-7.05, 1.45, 12.89], [-8.43, 1.44, 14.57], [-7.0, 5.81, 15.46], [-8.44, 5.8, 17.11], [-7.06, 1.44, 17.85], [-8.46, 5.81, 7.1], [-7.05, 4.36, 7.8], [-8.46, 4.36, 9.53], [-7.05, 2.91, 10.37], [-8.46, 5.82, 12.05], [-7.05, 4.36, 12.89], [-8.43, 4.36, 14.57], [-7.01, 2.92, 15.47], [-8.43, 2.91, 17.09], [-7.09, 4.38, 18.0], [-5.64, 2.9, 7.1], [-4.23, 1.45, 7.8], [-5.64, 1.45, 9.53], [-4.23, 0.0, 10.37], [-5.64, 2.91, 12.05], [-4.23, 1.45, 12.89], [-5.63, 1.45, 14.62], [-4.24, 0.0, 15.48], [-5.63, 5.82, 17.21], [-4.13, 1.47, 17.94], [-5.64, 5.81, 7.1], [-4.23, 4.36, 7.8], [-5.64, 4.36, 9.53], [-4.23, 2.91, 10.37], [-5.64, 5.82, 12.05], [-4.23, 4.36, 12.89], [-5.63, 4.37, 14.62], [-4.25, 2.91, 15.49], [-5.6, 2.91, 17.24], [-4.18, 4.37, 17.98], [-2.82, 2.9, 7.1], [-1.41, 1.45, 7.8], [-2.82, 1.45, 9.53], [-1.41, 0.0, 10.37], [-2.82, 2.91, 12.05], [-1.41, 1.45, 12.89], [-2.84, 1.45, 14.57], [-1.47, 0.0, 15.36], [-2.82, 0.02, 17.15], [-1.31, 1.48, 17.85], [-2.82, 5.81, 7.1], [-1.41, 4.36, 7.8], [-2.82, 4.36, 9.53], [-1.41, 2.91, 10.37], [-2.82, 5.82, 12.05], [-1.41, 4.36, 12.89], [-2.84, 4.37, 14.58], [-1.48, 2.92, 15.32], [-2.8, 2.9, 17.14], [-1.35, 4.4, 18.04], [-0.0, 2.9, 7.1], [-9.87, 1.45, 7.8], [-0.0, 1.45, 9.53], [-9.87, 0.0, 10.37], [0.0, 2.91, 12.05], [-9.87, 1.45, 12.89], [-0.0, 1.44, 14.5], [-9.84, 5.81, 15.34], [-11.28, 5.82, 16.9], [-9.97, 1.46, 17.68], [-0.0, 5.81, 7.1], [-9.87, 4.36, 7.8], [-0.0, 4.36, 9.53], [-9.87, 2.91, 10.37], [0.0, 5.82, 12.05], [-9.87, 4.36, 12.89], [-0.0, 4.37, 14.5], [-9.8, 2.91, 15.31], [-0.0, 2.92, 16.81], [-9.9, 4.35, 17.89], [-4.81, 2.8, 31.3], [-5.73, 5.72, 31.29], [-6.73, 3.85, 31.02], [-3.8, 0.94, 31.02], [-2.03, 1.87, 30.27], [-8.5, 4.78, 30.26], [-2.99, 4.89, 30.31], [-7.55, 1.98, 30.31], [-9.5, 2.97, 29.81], [-1.04, 0.06, 29.81], [-0.14, 3.99, 29.19], [-10.4, 1.08, 29.19], [-4.79, 1.12, 28.95], [-5.75, 4.03, 28.94], [-6.73, 2.14, 28.36], [-3.81, 5.05, 28.36], [-1.94, 0.24, 27.74], [-8.6, 3.15, 27.75], [-2.95, 3.15, 27.81], [-7.59, 0.24, 27.8], [-9.5, 1.25, 27.2], [-1.04, 4.15, 27.2], [-0.16, 2.27, 26.56], [-10.38, 5.18, 26.57], [-4.76, 5.28, 26.43], [-5.79, 2.38, 26.42], [-6.69, 0.48, 25.81], [-3.85, 3.4, 25.82], [-1.92, 4.38, 25.21], [-8.62, 1.49, 25.21], [-2.99, 1.52, 25.19], [-7.56, 4.41, 25.19], [-9.5, 5.42, 24.58], [-1.06, 2.5, 24.58], [-0.18, 0.6, 24.0], [-10.39, 3.54, 24.02], [-4.75, 3.61, 23.84], [-5.8, 0.71, 23.82], [-6.67, 4.64, 23.18], [-3.86, 1.73, 23.19], [-1.95, 2.7, 22.59], [-8.61, 5.6, 22.57], [-2.99, 5.63, 22.63], [-7.54, 2.76, 22.63], [-9.44, 3.76, 22.06], [-1.12, 0.8, 22.0], [-0.21, 4.72, 21.52], [-10.38, 1.85, 21.69], [-4.72, 1.91, 21.19], [-5.73, 4.8, 21.2], [-6.6, 2.9, 20.67], [-3.86, 0.0, 20.68], [-2.04, 1.01, 19.91], [-8.41, 3.93, 19.87], [-3.03, 4.07, 19.8], [-7.43, 1.09, 19.89], [-9.3, 2.04, 19.78], [-1.02, 4.88, 19.44], [-11.21, 2.95, 19.27], [-10.27, 0.18, 19.43]], "relaxed_positions_A": [[-8.46, 2.9, 7.1], [-7.05, 1.45, 7.8], [-8.46, 1.45, 9.53], [-7.05, 0.0, 10.37], [-8.46, 2.91, 12.05], [-7.05, 1.45, 12.89], [-8.45, 1.44, 14.57], [-7.03, 5.81, 15.44], [-8.45, 5.79, 17.11], [-7.03, 1.4, 17.83], [-8.46, 5.81, 7.1], [-7.05, 4.36, 7.8], [-8.46, 4.36, 9.53], [-7.05, 2.91, 10.37], [-8.46, 5.82, 12.05], [-7.05, 4.36, 12.89], [-8.44, 4.36, 14.57], [-7.03, 2.9, 15.43], [-8.43, 2.9, 17.08], [-7.11, 4.34, 17.9], [-5.64, 2.9, 7.1], [-4.23, 1.45, 7.8], [-5.64, 1.45, 9.53], [-4.23, 0.0, 10.37], [-5.64, 2.91, 12.05], [-4.23, 1.45, 12.89], [-5.64, 1.45, 14.59], [-4.24, 0.0, 15.43], [-5.64, 5.8, 17.14], [-4.15, 1.46, 17.78], [-5.64, 5.81, 7.1], [-4.23, 4.36, 7.8], [-5.64, 4.36, 9.53], [-4.23, 2.91, 10.37], [-5.64, 5.82, 12.05], [-4.23, 4.36, 12.89], [-5.64, 4.36, 14.59], [-4.24, 2.91, 15.43], [-5.62, 2.9, 17.15], [-4.21, 4.35, 17.88], [-2.82, 2.9, 7.1], [-1.41, 1.45, 7.8], [-2.82, 1.45, 9.53], [-1.41, 0.0, 10.37], [-2.82, 2.91, 12.05], [-1.41, 1.45, 12.89], [-2.83, 1.45, 14.56], [-1.43, 0.0, 15.38], [-2.82, 0.01, 17.11], [-1.35, 1.51, 17.87], [-2.82, 5.81, 7.1], [-1.41, 4.36, 7.8], [-2.82, 4.36, 9.53], [-1.41, 2.91, 10.37], [-2.82, 5.82, 12.05], [-1.41, 4.36, 12.89], [-2.83, 4.36, 14.56], [-1.45, 2.92, 15.33], [-2.81, 2.9, 17.08], [-1.4, 4.38, 18.0], [-0.0, 2.9, 7.1], [-9.87, 1.45, 7.8], [-0.0, 1.45, 9.53], [-9.87, 0.0, 10.37], [0.0, 2.91, 12.05], [-9.87, 1.45, 12.89], [-0.0, 1.45, 14.53], [-9.86, 5.82, 15.4], [-11.28, 5.85, 17.0], [-9.9, 1.55, 17.94], [-0.0, 5.81, 7.1], [-9.87, 4.36, 7.8], [-0.0, 4.36, 9.53], [-9.87, 2.91, 10.37], [0.0, 5.82, 12.05], [-9.87, 4.36, 12.89], [0.0, 4.38, 14.52], [-9.83, 2.91, 15.34], [-0.01, 2.94, 16.85], [-9.91, 4.34, 17.93], [-4.89, 2.81, 31.26], [-5.81, 5.72, 31.26], [-6.82, 3.86, 30.98], [-3.89, 0.95, 30.99], [-2.12, 1.88, 30.23], [-8.59, 4.79, 30.23], [-3.08, 4.9, 30.27], [-7.63, 1.99, 30.28], [-9.58, 2.98, 29.78], [-1.13, 0.07, 29.78], [-0.23, 4.0, 29.16], [-10.48, 1.09, 29.16], [-4.88, 1.13, 28.91], [-5.83, 4.04, 28.91], [-6.81, 2.15, 28.33], [-3.9, 5.06, 28.33], [-2.02, 0.24, 27.71], [-8.69, 3.15, 27.72], [-3.04, 3.16, 27.77], [-7.67, 0.25, 27.77], [-9.59, 1.25, 27.17], [-1.13, 4.16, 27.17], [-0.24, 2.28, 26.53], [-10.47, 5.19, 26.53], [-4.84, 5.29, 26.4], [-5.87, 2.38, 26.39], [-6.78, 0.49, 25.78], [-3.93, 3.41, 25.79], [-2.01, 4.39, 25.17], [-8.71, 1.5, 25.18], [-3.07, 1.53, 25.16], [-7.65, 4.42, 25.15], [-9.58, 5.43, 24.55], [-1.15, 2.51, 24.55], [-0.27, 0.62, 23.97], [-10.45, 3.54, 23.94], [-4.83, 3.65, 23.81], [-5.9, 0.73, 23.79], [-6.76, 4.66, 23.16], [-3.96, 1.75, 23.18], [-2.04, 2.74, 22.58], [-8.7, 5.62, 22.54], [-3.07, 5.67, 22.59], [-7.64, 2.78, 22.56], [-9.51, 3.76, 21.96], [-1.19, 0.84, 21.99], [-0.4, 4.72, 21.5], [-10.44, 1.84, 21.57], [-4.81, 1.95, 21.17], [-5.8, 4.85, 21.17], [-6.65, 2.93, 20.63], [-3.96, 0.04, 20.62], [-2.12, 1.03, 19.92], [-8.44, 3.91, 19.8], [-3.12, 4.1, 19.77], [-7.48, 1.1, 19.89], [-9.39, 2.0, 19.34], [-1.12, 4.9, 19.39], [-11.4, 2.95, 19.28], [-10.29, 0.06, 19.52]], "largest_force_eV_per_A": 0.021}, "run_times": ["structure search with the learned potential PET-MAD and D3 (140 atoms): 268 s on 16 vCPUs (AMD EPYC).", "r²SCAN+rVV10 relaxation of a slab in our DFT code, 3 runs (60 to 140 atoms): 114 to 1,259 s each on 16 vCPUs (Intel Xeon).", "r²SCAN+rVV10 single point of a slab in our DFT code, 3 runs (60 to 140 atoms): 66 to 344 s each on 16 vCPUs (Intel Xeon)."]}